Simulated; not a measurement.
{"conductor": "CoSi2 (fluorite)", "boundary": "Σ9 (221)[1-10] symmetric tilt boundary", "disorientation_deg": 38.9, "guest": "Cu in place of Si", "series": ["The resistance that guests add to the Σ9 (221)[1-10] symmetric tilt boundary of CoSi2 (fluorite)", "The resistance that Cu adds to conductors' grain boundaries"], "method": "Landauer transmission at zero bias between two semi-infinite perfect crystals, from plane-wave PAW DFT in our DFT code, in r²SCAN, PBEsol and LAK (the meta-GGA of Lebeda, Aschebrock and Kümmel), all on one structure. The junction's potential comes from a slab of 166 atoms, with about 15 Å or more of each crystal, k-points that span 38 Å or more, a Gaussian smearing of 0.1 eV and no search for lower electronic states. Each crystal's potential comes from a bulk run of its own. The plane waves fade out smoothly around 510 eV in r²SCAN, 390 eV in PBEsol and 570 eV in LAK. The conductance per area, G, is averaged over the electrons' energies at 300 K, with the atoms at rest, and is summed over 815 inequivalent k-points in r²SCAN, which the program refined. With G₁ and G₂ the perfect crystals' ballistic conductances, the specific resistance is 1/G − (1/G₁ + 1/G₂)/2, a formula that takes the arriving electrons' directions to be randomised. 1 fΩ m² is 10⁻¹⁵ Ω m². Those sizes and methods are of the cell with 2.36 guests per nm². The clean boundary has the same cutoffs, in its own repeat.", "structure_found_by": "The clean boundary is flat, ordered and at 0 K. 718 trials on interatomic potentials, ranked by the learned potential PET-MAD, proposed its forms, at the crystal's own composition. r²SCAN relaxed the best in a periodic bicrystal, whose boundaries are about 12 Å apart, and this is the lowest that ended soundly, or the simplest that ties with it. It was then set between two perfect crystals at r²SCAN's lattice, which were held at the offset of that bicrystal's grains, and r²SCAN relaxed the 19 Å between them again, in a slab with about 7 Å or more of each. At 0.79 guests per nm², a learned potential proposed the guest's sites, r²SCAN relaxed 7 of them, and the lowest sound one was taken. Each denser cell starts from that site in a smaller repeat, with no new search, so it needn't be the lowest form at its coverage, and whether it would form wasn't calculated. Every cell was relaxed as a bicrystal with guests at one of its two boundaries, whose grains could part and slide, and then between perfect crystals as the clean one was. The guests are an ordered array, and not a random one. The dilute guest had no moment over 0.1 μB, so no cell has spin.", "tests": "On 15 ordered grain boundaries in 11 conductors, 25 Å of each crystal in the slab changed the resistance by at most 0.5%. Relaxing a region about 10 Å thicker around each of those boundaries changed its resistance by at most 2%. As a second code, SIESTA with TBtrans repeated 200 of our smaller ordered boundaries in PBEsol, on the same structures and by the same formula. Of those, 95 had a guest, and 183 were drawn at random. It gave no result on 2 more. Our DFT code's whole resistance differed from SIESTA's by a median 1.3%, and by at most 20%. In seven null tests, in which the guest was the host's own atom in a shaken supercell, the resistance came within 1.5% of the clean boundary's, and our margin for a real change is twice that. Without the refined run, what the guests add in the main method moved by a median 0.2% of the clean boundary's resistance, and by at most 3%, in 51 cells of 19 cases. A null test at copper's coherent twin was then 3.6% off, so without that run the margin is 7% at a boundary that reflects under a tenth.", "lab_check": "We found no usable measurement of what a known amount of an impurity adds to a boundary's resistance. On elemental metals' clean boundaries this method missed its lab check, as in earlier studies, since real polycrystals resisted up to several times as much.", "the_dilute_site": {"about": "In r²SCAN, PBEsol and RPBE, on r²SCAN's structures, scaled to each method's lattice, at a fixed length and at 0 K. A negative energy favours the boundary over the guest's lowest such site in the bulk. In 20 tests, twice the area moved such an energy by about 0.04 eV on average (3 to 6% of the mean size), and by 0.2 eV at most. The lab check above isn't of these energies.", "sort": "in place of Si", "distance_from_the_boundary's_plane_A": 1.87, "segregation_energy_eV": {"r²SCAN": -0.61, "PBEsol": -0.62, "RPBE": -0.53}}, "by_coverage": [{"guests_per_nm2": 0.79, "guests'_spacing_along_their_rows_and_between_those_A": [11.3, 11.2], "doubts": ["Some of these results are doubtful; see the notes after them."], "results": {"r²SCAN": {"specific_resistance_fOhm_m2": 1.92, "conductance_per_fOhm_m2": 0.3169, "perfect_crystal's_ballistic_conductance_per_fOhm_m2": 0.812, "percent_of_channels_reflected": 61.0, "program's_estimate_of_the_k_sum's_error_in_the_conductance_percent": 1.0}, "PBEsol": {"specific_resistance_fOhm_m2": 1.84, "conductance_per_fOhm_m2": 0.3273, "perfect_crystal's_ballistic_conductance_per_fOhm_m2": 0.82, "percent_of_channels_reflected": 60.1, "program's_estimate_of_the_k_sum's_error_in_the_conductance_percent": 1.0}, "LAK": {"specific_resistance_fOhm_m2": 1.99, "conductance_per_fOhm_m2": 0.3094, "perfect_crystal's_ballistic_conductance_per_fOhm_m2": 0.807, "percent_of_channels_reflected": 61.6, "program's_estimate_of_the_k_sum's_error_in_the_conductance_percent": 0.8}}, "clean_boundary's_specific_resistance_fOhm_m2": {"r²SCAN": 1.98, "PBEsol": 1.9, "LAK": 2.05}, "added_resistance_fOhm_m2": {"r²SCAN": -0.06, "PBEsol": -0.06, "LAK": -0.06}, "added_as_percent_of_the_clean": {"r²SCAN": -3, "PBEsol": -3, "LAK": -3}, "agreement": "The change is within our margin of 3% in some of the methods.", "in_r²SCAN": {"guest's_neighbours_within_1.25_times_its_shortest_bonds_A": {"Si": [2.24, 2.5, 2.55, 2.55, 2.71], "Co": [2.29, 2.38, 2.38]}, "widening_over_the_clean_boundary_A": -0.02, "grains'_slide_from_the_start_A": 0.03, "largest_change_in_a_distance_under_3.5_A_from_the_start_A": 0.03, "guest's_Bader_charge_e": -0.18}, "notes_on_the_results": {"doubts": ["In r²SCAN and PBEsol and LAK this cell or the clean one lacks the second, refined self-consistent run, so their difference is less sure."]}}, {"guests_per_nm2": 2.36, "guests'_spacing_along_their_rows_and_between_those_A": [3.8, 11.3], "doubts": ["Some of these results are doubtful; see the notes after them."], "results": {"r²SCAN": {"specific_resistance_fOhm_m2": 1.74, "conductance_per_fOhm_m2": 0.3365, "perfect_crystal's_ballistic_conductance_per_fOhm_m2": 0.814, "percent_of_channels_reflected": 58.6, "program's_estimate_of_the_k_sum's_error_in_the_conductance_percent": 0.8}, "PBEsol": {"specific_resistance_fOhm_m2": 1.69, "conductance_per_fOhm_m2": 0.344, "perfect_crystal's_ballistic_conductance_per_fOhm_m2": 0.82, "percent_of_channels_reflected": 58.1, "program's_estimate_of_the_k_sum's_error_in_the_conductance_percent": 0.8}, "LAK": {"specific_resistance_fOhm_m2": 1.79, "conductance_per_fOhm_m2": 0.3306, "perfect_crystal's_ballistic_conductance_per_fOhm_m2": 0.808, "percent_of_channels_reflected": 59.1, "program's_estimate_of_the_k_sum's_error_in_the_conductance_percent": 0.8}}, "clean_boundary's_specific_resistance_fOhm_m2": {"r²SCAN": 1.98, "PBEsol": 1.9, "LAK": 2.05}, "added_resistance_fOhm_m2": {"r²SCAN": -0.24, "PBEsol": -0.21, "LAK": -0.27}, "added_as_percent_of_the_clean": {"r²SCAN": -12, "PBEsol": -11, "LAK": -13}, "agreement": "All 3 methods with a value have it lower the resistance, by 11% to 13%.", "in_r²SCAN": {"guest's_neighbours_within_1.25_times_its_shortest_bonds_A": {"Si": [2.25, 2.47, 2.52, 2.52, 2.71], "Co": [2.29, 2.38, 2.38]}, "widening_over_the_clean_boundary_A": -0.05, "grains'_slide_from_the_start_A": 0.14, "largest_change_in_a_distance_under_3.5_A_from_the_start_A": 0.08, "guest's_Bader_charge_e": -0.19}, "notes_on_the_results": {"doubts": ["In r²SCAN and PBEsol and LAK this cell or the clean one lacks the second, refined self-consistent run, so their difference is less sure."]}}], "the_boundary": {"about": "In r²SCAN, for the clean boundary in the periodic bicrystal. A bond joins unlike atoms within 2.88 Å. An atom is disturbed if its neighbours lie, as a root mean square, over a tenth of the shortest bond from their places in either grain.", "lattice_constants_A": [5.316, 5.316, 5.316], "energy_J_m2": 0.974, "excess_volume_A3_per_A2": 0.09, "repeat's_area_A2": 42.4, "the_boundary's_plane_is": "a glide plane", "disturbed_atoms_per_nm2": 51.9, "net_bonds_missing_per_nm2": 9.4, "shortest_distances_A": {"bicrystal": {"Co–Co": 2.78, "Co–Si": 2.17, "Si–Si": 2.36}, "bulk": {"Co–Co": 3.76, "Co–Si": 2.3, "Si–Si": 2.66}}}, "structure_at_2.36_guests_per_nm2": {"guest's_place_among_the_atoms_between_counted_from_0": 26, "repeat_in_the_plane_A": [[3.7587, 0.0, 0.0], [0.0, 11.276, 0.0]], "lower_crystal": {"fills_the_heights_below_A": 2.923, "vectors_A": [[-3.7587, 0.0, 0.0], [0.0, -11.276, 0.0], [1.8793, 3.1322, 0.8859]], "atoms_A": [["Co", 0.916, 1.875, -0.4], ["Si", 0.916, 1.248, 1.815], ["Si", 0.916, -0.004, 6.245]]}, "atoms_between_A": [["Co", 0.915, 3.135, 3.146], ["Si", 2.795, 1.883, 3.568], ["Si", 0.915, 7.508, 3.591], ["Co", 2.794, 6.256, 4.036], ["Si", 0.915, 5.01, 4.491], ["Si", 2.794, 10.648, 4.473], ["Co", 0.915, 9.393, 4.904], ["Si", 2.794, 8.139, 5.365], ["Si", 0.914, 2.535, 5.371], ["Co", 2.794, 1.275, 5.773], ["Si", 0.914, 0.015, 6.204], ["Si", 2.794, 5.65, 6.258], ["Co", 0.914, 4.413, 6.738], ["Si", 0.914, 8.75, 7.107], ["Si", 2.793, 3.142, 7.127], ["Co", 2.794, 7.51, 7.595], ["Si", 2.793, 0.626, 7.975], ["Si", 0.914, 6.27, 8.111], ["Co", 0.914, 10.633, 8.394], ["Si", 2.793, 9.419, 8.874], ["Si", 0.913, 3.827, 8.989], ["Co", 2.793, 2.462, 9.294], ["Si", 0.914, 1.27, 9.684], ["Si", 2.793, 6.948, 9.793], ["Co", 0.913, 5.799, 10.415], ["Si", 0.915, 10.135, 10.613], ["Cu", 2.792, 4.353, 10.591], ["Co", 2.794, 8.914, 11.149], ["Si", 0.915, 7.786, 11.424], ["Si", 2.795, 2.115, 11.647], ["Co", 0.914, 0.76, 11.859], ["Si", 2.793, 10.872, 12.225], ["Si", 2.801, 5.238, 12.66], ["Co", 0.921, 6.398, 13.091], ["Si", 2.8, 7.719, 13.309], ["Si", 0.922, 2.154, 13.531], ["Co", 2.801, 3.303, 13.828], ["Si", 0.922, 4.533, 14.349], ["Si", 2.804, 10.137, 14.466], ["Co", 0.925, 0.12, 14.573], ["Si", 2.803, 1.417, 15.189], ["Si", 0.923, 7.019, 15.231], ["Co", 2.803, 8.273, 15.591], ["Si", 0.924, 9.535, 16.056], ["Si", 2.802, 3.897, 16.08], ["Co", 0.923, 5.128, 16.552], ["Si", 0.923, 0.742, 16.879], ["Si", 2.802, 6.398, 16.963], ["Co", 2.802, 1.985, 17.366], ["Si", 2.802, 8.895, 17.829], ["Si", 0.923, 3.237, 17.849], ["Co", 0.923, 10.163, 18.244], ["Si", 2.802, 0.13, 18.722], ["Si", 0.923, 5.778, 18.744], ["Co", 2.802, 7.035, 19.17], ["Si", 0.923, 8.29, 19.599], ["Si", 2.802, 2.627, 19.591], ["Co", 0.923, 3.886, 20.052], ["Si", 2.802, 5.142, 20.486], ["Si", 0.922, 10.779, 20.478], ["Co", 2.802, 0.755, 20.933], ["Si", 0.922, 2.003, 21.369], ["Si", 2.801, 7.651, 21.384], ["Co", 0.922, 8.903, 21.817]], "upper_crystal": {"fills_the_heights_above_A": 22.039, "vectors_A": [[3.7587, 0.0, 0.0], [0.0, 11.276, 0.0], [-1.8793, -3.1322, 0.8859]], "atoms_A": [["Co", 2.801, 9.527, 12.073], ["Si", 2.801, 10.154, 14.287], ["Si", 2.801, 11.407, 18.717]]}}, "run_times": ["r²SCAN relaxation between two leads, in our DFT code (112 atoms): 14 s on one H200.", "r²SCAN relaxation of a bicrystal and its third vector, in our DFT code, 4 runs (84 to 252 atoms): 21 to 335 s each on 32 vCPUs (AMD EPYC, Intel Xeon).", "r²SCAN relaxation between two leads, in our DFT code, 2 runs (112 to 336 atoms): 371 to 1,306 s each on 32 vCPUs (Intel Xeon).", "r²SCAN transmission in our DFT code (498 atoms): 718 s on one H100.", "PBEsol transmission in our DFT code (498 atoms): 621 s on one H100.", "LAK transmission in our DFT code (498 atoms): 2,728 s on one H100.", "r²SCAN transmission in our DFT code, 2 runs (166 atoms): 601 to 1,858 s each on 32 vCPUs (AMD EPYC).", "PBEsol transmission in our DFT code, 2 runs (166 atoms): 868 to 2,675 s each on 32 vCPUs (AMD EPYC 9755, Intel Xeon).", "LAK transmission in our DFT code, 2 runs (166 atoms): 1,229 to 6,481 s each on 32 vCPUs (AMD EPYC 9755, Intel Xeon)."]}